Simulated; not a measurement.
{"formula": "Mg2Cd2Te3Se", "space_group": "C2", "property": "refractive index and optical absorption", "method": {"name": "r²SCAN+rVV10 by independent particles, moved to HSE06's gap, without excitons, local fields, phonons or spin–orbit coupling", "program": "dft", "known_error": "In our tests on 54 crystals with direct gaps over 1.2 eV, it missed the refractive index measured below the gap by 3% on average, while Abbe numbers were about a quarter too high, and absorption near the edge was often only half the measured."}, "notes": ["If p, d or f levels of Te form a band edge, spin–orbit coupling mixes them, which can shrink the spread between polarisations.", "The onsets share the error of HSE06's gap. In our tests on 150 semiconductors to which it gave 1 to 4 eV, HSE06 missed the measured gap by 0.3 eV on average, and was up to about 1 eV too narrow in ionic ones.", "The remaining notes are on the crystal's structure and ground state.", "The gap in r²SCAN+rVV10 is typically 20 to 30% too narrow, by our tests.", "With spin–orbit coupling a gap in r²SCAN+rVV10 is usually too narrow, so it needn't be nearer the real one than the gap without."], "caution": "Some of these results are doubtful; see the notes after them.", "structure": {"cell": {"a": 14.21, "b": 6.358, "c": 6.362, "beta": 116.56}, "sites": [["Mg", "4c", 0.1182, 0, 0.3834], ["Cd", "4c", 0.122, 0.525, 0.8627], ["Te", "2a", 0, 0.2575, 0], ["Te", "4c", 0.2499, 0.2648, 0.7407], ["Se", "2b", 0, 0.7701, 0.5]], "relaxed_in": "r²SCAN+rVV10", "starting_structure": "a calculated one from the Open Quantum Materials Database"}, "values": {"refractive_index_at_long_wavelengths": 2.42, "electronic_permittivity": 5.86, "refractive_index_at_589_nm": 2.64, "birefringence_at_long_wavelengths": 0.006, "birefringence_at_589_nm": 0.01, "abbe_number": null, "onset_of_direct_absorption_at_1_per_μm_eV": 2.4, "onset_above_band_gap_eV": 0.08, "onset_of_direct_absorption_at_10_per_μm_eV": 3.47, "direct_absorption_at_589_nm_per_μm": 0, "efficiency_of_an_ideal_solar_cell_0.5_μm_thick_by_direct_absorption_percent": 14.0}, "ground_state": {"method": "r²SCAN+rVV10", "program": "dft", "energy_above_hull_meV_per_atom": 42, "magnetic_order": "none"}, "notes_on_the_results": {"notes": ["Every transition is moved up by 0.36 eV, which makes the least direct gap 2.32 eV, as in HSE06. That is also its band gap.", "The transition across r²SCAN+rVV10's least direct gap, at Γ, is allowed: its Kane energy 2|p|²/m is 3.5 eV, as a mean over polarisations. Another strong transition lies only 0.08 eV higher, and isn't counted.", "Some polarisation reaches 1 per μm at 2.35 eV, and at 2.44 eV all of them do, a spread of 0.09 eV.", "Up to 9 eV, the mean ε₂, smoothed, has a peak of 11 at 5.4 eV.", "The mean index rises by 0.2224 from 656 to 486 nm, for an Abbe number of 7.4, which doesn't count, since the crystal absorbs at or near those wavelengths.", "Sunlight (AM1.5G) offers 8.6 mA/cm² above the band gap of 2.32 eV, of which a film 500 nm thick on a mirror, with no reflection at its front, absorbs 7.5. With only the radiative loss of a perfect absorber with that gap, a film's efficiency would be 14.0%.", "Spin–orbit coupling, which is left out, narrows the least direct gap by 0.23 eV, and may move the onsets by as much. The absorption at 589 nm could then be much stronger."]}, "run_times": {"this_property": ["HSE06 single point (8 atoms, 32 k-points): 82 s on 16 vCPUs (Intel Xeon).", "r²SCAN+rVV10 single point with independent-particle optics, 2 runs (8 atoms, 75 k-points): 46 s (1 k-point for the optics, 17 empty bands) and 11 min (45 empty bands) on 4 vCPUs (AMD EPYC).", "Together these used 71 vCPU-minutes."]}}